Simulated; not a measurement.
{"material": "amorphous Mg₀.₆La₀.₄O₁.₂ on monolayer MoS₂", "family": "amorphous insulators on monolayer channels", "design": {"channel": "MoS2", "host": "Mg", "guest": "La", "share": 0.4, "nitrogen": 0}, "what": "one periodic stack of amorphous Mg₀.₆La₀.₄O₁.₂ and monolayer MoS₂, with two interfaces", "formula": "La22Mg33Mo12H8O70S24", "method": "A stack is periodic, with one perfect trigonal prismatic sheet of 12 formula units between the two faces of a film of the insulator. The film was melted and quenched alone by the learned potential PET-MAD, with every mass set to 25 u, and four hydrogens on each face, which extra anions balance (two H₂O in an oxide). Restraints kept it within 21 Å, the anions apart, and each hydrogen on an anion near its face. That potential, with D3's dispersion, laid the sheet on the film and set the stack's height. Then r²SCAN+rVV10 relaxed its atoms for up to about eight steps at Γ, and r²SCAN at one other k-point lined up the sheet and the film's middle by the potentials at their atoms. The insulator's edges are medians over 6 cells of the glass alone, which PET-MAD quenched and r²SCAN relaxed. They are from PBE0 with 1/ε∞ of exact exchange, in one snapshot of PET-MAD's zero-point and 300 K vibrations. The sheet is cut from the 2H crystal, as r²SCAN+rVV10 relaxes that. Its edges are the free sheet's in HSE06, each moved as spin–orbit coupling moves r²SCAN's. The code is our DFT code, but for the crystal, the spin–orbit shifts and the glass's ε∞, which are VASP's.", "check_against_measurements": {"summary": "This method failed its check, against 20 barriers for holes by photoemission on MoS₂ and WS₂ of one or more layers. A change of insulator was 1.31 eV off (root mean square), where 0.5 was allowed and predicting no change gives 1.28. The values were 1.0 eV off, and the worst, one each of TiO₂ and ZnO, 2.5 eV. Three changes of channel on silica were 0.95 eV off, against 0.57. Six conduction edges by internal photoemission were from 0.4 eV too low to 1.4 eV too high. These figures are from before hydrogen was tethered to the anions in the melt. The channel's gap, which the barrier for electrons subtracts, is unchecked, as are the density, the permittivity and the bonds.", "properties": {}}, "caveats": ["The barriers rest on the dipoles of the film's faces, which the potential and the assumed amount of hydrogen set, and the standard errors leave that out. The potential feels no long-range field, and nothing keeps a film unpolarised. So a stack's barriers are for the film's middle, between faces whose own can differ by 2 eV. An insulator that is grown on a sheet may meet it quite differently, and its screening of the sheet's gap isn't included.", "A stack has a gap if r²SCAN gives it over 0.3 eV at its one k-point. The others are averaged in, and the mean is unsound if they are the majority.", "By our own rule, a cell is partly crystallised if its cations' strongest Bragg peak is over half a perfect crystal's. Glassy ones have 0.15 to 0.4 of it, and some lie between.", "The hybrid's gaps of these glasses can miss those of real films by about 2 eV either way. Silica's is 9.9 eV against a measured 8.9 (Afanas'ev and Stesmans, 2000).", "The quick quench leaves defects in some films, such as molecules of water, or silicon with under four anions."], "this_stack": {"electron_barrier_ev": 3.904, "hole_barrier_ev": -0.6, "r2scan_gap_at_one_k_point_ev": 0.329}, "mean_of_all_stacks": {"electron_barrier_ev": 3.399, "hole_barrier_ev": -0.094, "percent_with_a_gap": 87.5}, "partly_crystallised": false, "strongest_bragg_peak_of_the_cations": 0.219, "closest_pair_across_without_hydrogen": {"atoms": "S–O", "angstrom": 3.05}, "hydrogens_on_no_anion": 0, "oxygens_with_two_or_more_hydrogens": 0, "quench_ps": 15.3, "structure_from_learned_potential": {"lattice_angstrom": [[11.0, 0.0, 0.0], [-5.5, 9.526, 0.0], [0.0, 0.0, 26.403]], "sites_fractional": [["Mo", 0.1656, 0.6678, 0.051], ["S", 0.8348, 0.3355, 0.9913], ["S", 0.8304, 0.335, 0.1091], ["Mo", 0.3323, 0.0001, 0.0505], ["S", 0.9988, 0.6696, 0.9922], ["S", 0.9975, 0.6665, 0.1097], ["Mo", 0.1661, 0.17, 0.052], ["S", 0.8312, 0.8349, 0.993], ["S", 0.8304, 0.8337, 0.1103], ["Mo", 0.3337, 0.5008, 0.0514], ["S", 0.9993, 0.1676, 0.9929], ["S", 0.9983, 0.1674, 0.111], ["Mo", 0.4991, 0.8339, 0.0503], ["S", 0.166, 0.4991, 0.9938], ["S", 0.1659, 0.5016, 0.1101], ["Mo", 0.4984, 0.3362, 0.049], ["S", 0.1661, 0.0036, 0.9941], ["S", 0.1672, 0.002, 0.1105], ["Mo", 0.6648, 0.6672, 0.0506], ["S", 0.3298, 0.3345, 0.9917], ["S", 0.3352, 0.3359, 0.1099], ["Mo", 0.8322, 0.0014, 0.0513], ["S", 0.4984, 0.667, 0.9917], ["S", 0.4999, 0.6689, 0.1098], ["Mo", 0.6672, 0.1679, 0.0492], ["S", 0.332, 0.8337, 0.9915], ["S", 0.3333, 0.835, 0.1095], ["Mo", 0.8314, 0.5006, 0.05], ["S", 0.4982, 0.1661, 0.9906], ["S", 0.5001, 0.1701, 0.1064], ["Mo", 0.9981, 0.8349, 0.0518], ["S", 0.6666, 0.5027, 0.9905], ["S", 0.6646, 0.5002, 0.1086], ["Mo", 0.9979, 0.3331, 0.0516], ["S", 0.6664, 0.9997, 0.9913], ["S", 0.664, 0.0014, 0.109], ["O", 0.7222, 0.1926, 0.4163], ["O", 0.9092, 0.5452, 0.4993], ["O", 0.7671, 0.9686, 0.4191], ["O", 0.1331, 0.9531, 0.5468], ["O", 0.5385, 0.118, 0.3186], ["O", 0.234, 0.4272, 0.4229], ["O", 0.246, 0.9959, 0.3971], ["O", 0.2082, 0.7982, 0.478], ["O", 0.0988, 0.5791, 0.8887], ["O", 0.2071, 0.0551, 0.2855], ["O", 0.0427, 0.7086, 0.5946], ["O", 0.6452, 0.4218, 0.694], ["Mg", 0.2988, 0.1558, 0.8097], ["Mg", 0.7986, 0.864, 0.3646], ["O", 0.7035, 0.8742, 0.3043], ["O", 0.5855, 0.1304, 0.6702], ["O", 0.9515, 0.2961, 0.4859], ["Mg", 0.2756, 0.4972, 0.5805], ["O", 0.3889, 0.8373, 0.5661], ["O", 0.9937, 0.994, 0.3558], ["Mg", 0.2541, 0.4745, 0.3507], ["La", 0.4107, 0.1903, 0.6906], ["Mg", 0.5959, 0.4, 0.5827], ["Mg", 0.689, 0.8051, 0.4621], ["O", 0.3969, 0.3351, 0.7723], ["Mg", 0.7651, 0.2898, 0.8141], ["Mg", 0.2077, 0.8189, 0.5514], ["La", 0.4783, 0.4894, 0.4376], ["La", 0.0522, 0.2088, 0.6559], ["O", 0.113, 0.5476, 0.3479], ["La", 0.6281, 0.7381, 0.5741], ["Mg", 0.361, 0.9611, 0.4442], ["Mg", 0.9419, 0.983, 0.8449], ["La", 0.9574, 0.4185, 0.57], ["O", 0.6531, 0.4115, 0.4012], ["Mg", 0.7898, 0.5997, 0.3834], ["O", 0.7134, 0.3142, 0.5692], ["La", 0.938, 0.1946, 0.4033], ["O", 0.6055, 0.1526, 0.8476], ["Mg", 0.814, 0.5869, 0.6575], ["La", 0.6927, 0.3286, 0.4793], ["La", 0.0484, 0.5054, 0.7534], ["Mg", 0.2353, 0.6567, 0.2874], ["Mg", 0.5999, 0.983, 0.8231], ["O", 0.9623, 0.3265, 0.8249], ["O", 0.8658, 0.797, 0.8035], ["O", 0.4182, 0.4279, 0.3467], ["O", 0.9204, 0.7778, 0.6808], ["Mg", 0.2604, 0.6728, 0.8444], ["O", 0.4611, 0.8622, 0.4285], ["O", 0.5127, 0.6687, 0.4935], ["La", 0.5189, 0.9037, 0.3419], ["Mg", 0.0417, 0.8944, 0.6197], ["O", 0.4467, 0.575, 0.6185], ["O", 0.1583, 0.06, 0.6678], ["Mg", 0.3349, 0.8645, 0.7688], ["O", 0.3995, 0.6562, 0.3132], ["O", 0.8331, 0.1973, 0.319], ["La", 0.0523, 0.9033, 0.4559], ["O", 0.3045, 0.0998, 0.8784], ["La", 0.0791, 0.8277, 0.3247], ["O", 0.0887, 0.3159, 0.7303], ["La", 0.0847, 0.5787, 0.4411], ["La", 0.9307, 0.0888, 0.2761], ["Mg", 0.6322, 0.0217, 0.4584], ["Mg", 0.6742, 0.0366, 0.7065], ["O", 0.0147, 0.9054, 0.8935], ["O", 0.4017, 0.8666, 0.8462], ["O", 0.7872, 0.0051, 0.8232], ["Mg", 0.8837, 0.6735, 0.5437], ["O", 0.1065, 0.2842, 0.3215], ["Mg", 0.1534, 0.3534, 0.4897], ["O", 0.8204, 0.6774, 0.3137], ["O", 0.0907, 0.5167, 0.2448], ["La", 0.3097, 0.1817, 0.5351], ["O", 0.6415, 0.7024, 0.7241], ["O", 0.209, 0.5495, 0.5165], ["Mg", 0.9775, 0.3993, 0.3018], ["Mg", 0.4366, 0.0367, 0.8823], ["La", 0.5837, 0.6153, 0.3026], ["O", 0.813, 0.1637, 0.2203], ["La", 0.0618, 0.9096, 0.7442], ["O", 0.5219, 0.155, 0.222], ["O", 0.2377, 0.7331, 0.7067], ["La", 0.6352, 0.5206, 0.7681], ["O", 0.6848, 0.9609, 0.5206], ["Mg", 0.3769, 0.0459, 0.2702], ["O", 0.3077, 0.0277, 0.7594], ["O", 0.1438, 0.486, 0.6305], ["O", 0.2975, 0.8506, 0.294], ["La", 0.2456, 0.1851, 0.3552], ["Mg", 0.6771, 0.2738, 0.359], ["O", 0.4971, 0.0945, 0.4931], ["Mg", 0.2275, 0.354, 0.7822], ["La", 0.9534, 0.6743, 0.8593], ["O", 0.7924, 0.2299, 0.7454], ["O", 0.1782, 0.2922, 0.5599], ["O", 0.7318, 0.5952, 0.5929], ["La", 0.4319, 0.6934, 0.6914], ["O", 0.2655, 0.5484, 0.7923], ["O", 0.8373, 0.8008, 0.5025], ["O", 0.8574, 0.0138, 0.7188], ["O", 0.5195, 0.3887, 0.5093], ["O", 0.6683, 0.6854, 0.3969], ["O", 0.8749, 0.1898, 0.6016], ["O", 0.7899, 0.3998, 0.2984], ["O", 0.1076, 0.1445, 0.4642], ["O", 0.54, 0.8939, 0.7541], ["O", 0.8861, 0.9303, 0.6056], ["O", 0.9219, 0.4934, 0.6737], ["Mg", 0.7336, 0.8621, 0.7709], ["La", 0.923, 0.0684, 0.537], ["O", 0.1236, 0.7297, 0.8019], ["Mg", 0.6889, 0.2053, 0.2623], ["O", 0.8108, 0.487, 0.8059], ["Mg", 0.7487, 0.316, 0.6892], ["Mg", 0.7888, 0.8578, 0.6716], ["Mg", 0.38, 0.7421, 0.4996], ["La", 0.5873, 0.0569, 0.5861], ["O", 0.9841, 0.7095, 0.4019], ["O", 0.4332, 0.2254, 0.6049], ["O", 0.1019, 0.1262, 0.8019], ["O", 0.621, 0.8803, 0.6468], ["Mg", 0.9263, 0.1652, 0.7743], ["Mg", 0.1125, 0.6419, 0.6499], ["H", 0.5149, 0.1629, 0.1861], ["H", 0.7975, 0.4908, 0.2932], ["H", 0.0839, 0.502, 0.2091], ["H", 0.7949, 0.1481, 0.1846], ["H", 0.0084, 0.3689, 0.8563], ["H", 0.2082, 0.0388, 0.8891], ["H", 0.0178, 0.9199, 0.9294], ["H", 0.102, 0.5473, 0.9223]]}, "structure_after_r2scan": {"lattice_angstrom": [[11.0, 0.0, 0.0], [-5.5, 9.526, 0.0], [0.0, 0.0, 26.403]], "sites_fractional": [["Mo", 0.1619, 0.6293, 0.0539], ["S", 0.8308, 0.2972, 0.9935], ["S", 0.828, 0.2964, 0.1121], ["Mo", 0.3294, 0.9611, 0.0535], ["S", 0.9954, 0.6317, 0.995], ["S", 0.9946, 0.6279, 0.1132], ["Mo", 0.1631, 0.1301, 0.0546], ["S", 0.8282, 0.7948, 0.9955], ["S", 0.8279, 0.7956, 0.1138], ["Mo", 0.3295, 0.462, 0.0543], ["S", 0.996, 0.1287, 0.995], ["S", 0.9953, 0.1293, 0.1135], ["Mo", 0.4951, 0.7953, 0.0535], ["S", 0.1627, 0.4617, 0.9956], ["S", 0.1617, 0.4621, 0.1131], ["Mo", 0.4952, 0.2955, 0.0525], ["S", 0.1631, 0.963, 0.9966], ["S", 0.1643, 0.9631, 0.1137], ["Mo", 0.6619, 0.6288, 0.0542], ["S", 0.3275, 0.2956, 0.9944], ["S", 0.3312, 0.296, 0.1132], ["Mo", 0.829, 0.9621, 0.0541], ["S", 0.4954, 0.6283, 0.9948], ["S", 0.4955, 0.6294, 0.1133], ["Mo", 0.6637, 0.1297, 0.0522], ["S", 0.3282, 0.7943, 0.9942], ["S", 0.3289, 0.7953, 0.113], ["Mo", 0.8287, 0.4625, 0.0532], ["S", 0.4952, 0.1275, 0.9931], ["S", 0.4971, 0.1287, 0.1104], ["Mo", 0.9952, 0.7961, 0.055], ["S", 0.6625, 0.4637, 0.994], ["S", 0.6613, 0.4605, 0.1125], ["Mo", 0.9948, 0.2954, 0.0539], ["S", 0.6629, 0.9611, 0.9939], ["S", 0.6616, 0.9631, 0.1121], ["O", 0.7339, 0.2287, 0.4181], ["O", 0.9108, 0.556, 0.4986], ["O", 0.7849, 0.9971, 0.4237], ["O", 0.1237, 0.9546, 0.5432], ["O", 0.5361, 0.1396, 0.318], ["O", 0.2186, 0.4505, 0.4209], ["O", 0.245, 0.007, 0.3954], ["O", 0.2225, 0.8039, 0.4774], ["O", 0.1074, 0.5826, 0.8913], ["O", 0.204, 0.0792, 0.2851], ["O", 0.0382, 0.7148, 0.5957], ["O", 0.6494, 0.4262, 0.6795], ["Mg", 0.3017, 0.1649, 0.8101], ["Mg", 0.7966, 0.888, 0.3663], ["O", 0.7059, 0.8937, 0.3039], ["O", 0.5838, 0.1294, 0.6707], ["O", 0.9528, 0.2997, 0.49], ["Mg", 0.2771, 0.4948, 0.5827], ["O", 0.3761, 0.8418, 0.5715], ["O", 0.9924, 0.0103, 0.3553], ["Mg", 0.2525, 0.4959, 0.3474], ["La", 0.4098, 0.1832, 0.6916], ["Mg", 0.5997, 0.4114, 0.6024], ["Mg", 0.6821, 0.8243, 0.4618], ["O", 0.4066, 0.3402, 0.7697], ["Mg", 0.7687, 0.2926, 0.8098], ["Mg", 0.2007, 0.826, 0.5502], ["La", 0.4706, 0.5091, 0.4349], ["La", 0.0475, 0.2071, 0.655], ["O", 0.1142, 0.574, 0.344], ["La", 0.6305, 0.7456, 0.5731], ["Mg", 0.3635, 0.9733, 0.4425], ["Mg", 0.9468, 0.9842, 0.8443], ["La", 0.9614, 0.4261, 0.5695], ["O", 0.6479, 0.4337, 0.4018], ["Mg", 0.7872, 0.6206, 0.3835], ["O", 0.7149, 0.3317, 0.5734], ["La", 0.9439, 0.2215, 0.4035], ["O", 0.6125, 0.1561, 0.8468], ["Mg", 0.8439, 0.6056, 0.648], ["La", 0.6811, 0.3512, 0.483], ["La", 0.0525, 0.5044, 0.7478], ["Mg", 0.2319, 0.6749, 0.2818], ["Mg", 0.6052, 0.9835, 0.8238], ["O", 0.9648, 0.3323, 0.8231], ["O", 0.8708, 0.7998, 0.8033], ["O", 0.4128, 0.4477, 0.3448], ["O", 0.92, 0.7832, 0.6807], ["Mg", 0.2602, 0.6724, 0.8422], ["O", 0.4801, 0.8981, 0.4201], ["O", 0.5074, 0.6846, 0.4931], ["La", 0.5146, 0.9203, 0.3361], ["Mg", 0.0429, 0.9043, 0.6188], ["O", 0.4532, 0.5723, 0.6181], ["O", 0.1631, 0.0614, 0.6681], ["Mg", 0.3415, 0.8669, 0.7677], ["O", 0.397, 0.6751, 0.3076], ["O", 0.8315, 0.213, 0.3169], ["La", 0.05, 0.9246, 0.4535], ["O", 0.3102, 0.1135, 0.8812], ["La", 0.0786, 0.8448, 0.3244], ["O", 0.0952, 0.3166, 0.7299], ["La", 0.0848, 0.5917, 0.4399], ["La", 0.9302, 0.1029, 0.2774], ["Mg", 0.6403, 0.0499, 0.4573], ["Mg", 0.6777, 0.0396, 0.7057], ["O", 0.0115, 0.9028, 0.8951], ["O", 0.4053, 0.866, 0.8475], ["O", 0.7923, 0.0078, 0.8243], ["Mg", 0.8869, 0.6902, 0.54], ["O", 0.1032, 0.3044, 0.3211], ["Mg", 0.1568, 0.3635, 0.4899], ["O", 0.8198, 0.6911, 0.3123], ["O", 0.0851, 0.5255, 0.2416], ["La", 0.3105, 0.1901, 0.5368], ["O", 0.6428, 0.708, 0.7235], ["O", 0.2069, 0.5519, 0.5206], ["Mg", 0.9774, 0.4166, 0.302], ["Mg", 0.4334, 0.0405, 0.8736], ["La", 0.5853, 0.6343, 0.3002], ["O", 0.7883, 0.155, 0.2187], ["La", 0.0654, 0.9138, 0.7432], ["O", 0.5243, 0.2001, 0.2236], ["O", 0.2443, 0.7457, 0.7058], ["La", 0.6458, 0.5233, 0.7568], ["O", 0.6763, 0.9707, 0.5204], ["Mg", 0.3747, 0.0729, 0.27], ["O", 0.3125, 0.0303, 0.7642], ["O", 0.1564, 0.4969, 0.6341], ["O", 0.2932, 0.8708, 0.2861], ["La", 0.2432, 0.2037, 0.357], ["Mg", 0.6716, 0.2954, 0.3608], ["O", 0.4961, 0.1071, 0.4937], ["Mg", 0.2405, 0.3654, 0.7792], ["La", 0.9529, 0.6713, 0.8542], ["O", 0.8015, 0.2386, 0.741], ["O", 0.1694, 0.2907, 0.562], ["O", 0.7369, 0.6087, 0.5891], ["La", 0.4328, 0.696, 0.69], ["O", 0.2748, 0.5564, 0.7894], ["O", 0.8323, 0.8129, 0.4999], ["O", 0.8617, 0.015, 0.7195], ["O", 0.4921, 0.3906, 0.5016], ["O", 0.6646, 0.7076, 0.3956], ["O", 0.8691, 0.1983, 0.6044], ["O", 0.7909, 0.4175, 0.2993], ["O", 0.1217, 0.1693, 0.4598], ["O", 0.5468, 0.899, 0.7552], ["O", 0.8913, 0.9449, 0.606], ["O", 0.9323, 0.5014, 0.6711], ["Mg", 0.735, 0.8648, 0.771], ["La", 0.9179, 0.0786, 0.5352], ["O", 0.1278, 0.728, 0.8018], ["Mg", 0.6893, 0.2251, 0.2638], ["O", 0.8122, 0.489, 0.8018], ["Mg", 0.7567, 0.318, 0.6802], ["Mg", 0.7888, 0.8609, 0.671], ["Mg", 0.3707, 0.746, 0.5062], ["La", 0.5809, 0.0652, 0.5855], ["O", 0.9825, 0.7271, 0.402], ["O", 0.4338, 0.2235, 0.6058], ["O", 0.1067, 0.1312, 0.8033], ["O", 0.6213, 0.8822, 0.6466], ["Mg", 0.9339, 0.1692, 0.774], ["Mg", 0.1296, 0.6565, 0.6472], ["H", 0.5193, 0.2142, 0.1882], ["H", 0.7983, 0.5091, 0.2946], ["H", 0.0702, 0.5049, 0.2062], ["H", 0.746, 0.1112, 0.1871], ["H", 0.0151, 0.3784, 0.8536], ["H", 0.2121, 0.0496, 0.8889], ["H", 0.0365, 0.9322, 0.9295], ["H", 0.1114, 0.5376, 0.9218]]}, "definitions": "The barrier for holes is the channel's valence edge less the insulator's, and that for electrons is the insulator's conduction edge less the channel's. By our own rule, the glass's valence edge passes over one filled level for every 20 anions, which in oxides usually puts it 0.2 to 0.7 eV under the highest, and with nitrogen can put it further. Its conduction edge passes over up to as many empty levels that are spread over fewer than ten atoms.", "run_times": ["r²SCAN and HSE06 on the channel in our DFT code, 2 runs (3 to 12 atoms): 8 to 30 s each on 16 vCPUs (AMD EPYC, Intel Xeon).", "melt, quench and vibrations of the glass with PET-MAD, 6 runs (110 atoms): 2,169 to 2,348 s each on 4 vCPUs (AMD EPYC).", "r²SCAN relaxation of the glass in our DFT code, 6 runs (110 atoms): 108 to 551 s each on 16 vCPUs (AMD EPYC).", "levels of the glass in our DFT code, once with HSE06 and twice with dielectric-dependent PBE0, 6 runs (110 atoms): 311 to 497 s each on 16 vCPUs (AMD EPYC).", "melt and quench of the film with PET-MAD, 16 runs (133 atoms): 768 to 2,721 s each on 4 vCPUs (AMD EPYC, Intel Xeon).", "relaxation of the sheet on the film with PET-MAD and D3, 16 runs (169 atoms): 259 to 857 s each on 4 vCPUs (AMD EPYC, Intel Xeon).", "r²SCAN+rVV10 relaxation of the stack in our DFT code, 16 runs (169 atoms): 80 to 221 s each on 16 vCPUs (AMD EPYC, Intel Xeon)."]}